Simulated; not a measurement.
{"formula": "C10H5Cl2NO2", "space_group": "P-1", "property": "relaxed structure and formation energy", "method": {"name": "r²SCAN+rVV10", "program": "dft", "known_error": "On molecular and organic crystals with hydrogen in our tests, none with a Hubbard U, it put 14 formation energies 0.1 eV per atom below their measured enthalpies, and made volumes 5% too small, on average. Its competing phases and elements may have used any of our builds. Put on one zero, their energies agreed within 0.13 meV per atom in nine of ten, but about one magnetic run in fifty ended in another state."}, "notes": ["The hull is built from a list of measured and predicted phases of these elements, in the same method. Most of those were relaxed by a learned potential and then loosely by DFT, which in a few left the potential's cell as it was.", "The formation energy leaves out zero-point energy, which matters with so much hydrogen.", "The cohesive energy is relative to free atoms, and not to free molecules.", "An organic compound can lie far above the hull and still keep, since its bonds change only over high barriers.", "The groups are judged by their atoms' distances, and leave out bonds to metals.", "A label such as C1 counts that element's sites, in the structure's order.", "The formation energy is relative to graphite, H₂ molecules, O₂ molecules, N₂ molecules and Cl₂ molecules.", "Our list of phases has no other structure of this formula, so none was compared.", "In a crystal of molecules, the gap in r²SCAN+rVV10 was typically 35 to 45% narrower than by G₀W₀ in our tests."], "values": {"formation_energy_eV_per_atom": -0.222, "energy_above_hull_meV_per_atom": 262, "cohesive_energy_eV_per_atom": 5.32, "band_gap_eV": 2.96, "gap_is_direct": true, "least_direct_gap_eV": 2.96, "density_g_per_cm3": 1.82, "volume_Å3_per_atom": 11.03, "magnetic_order": "none", "covalent_groups_of_non_metals_per_formula_unit": {"C10H5Cl2NO2": 1}, "dimensions_of_bonding": 0, "is_polar": false, "nearest_neighbours_Å": {"H–O": 1.04, "C–H": 1.08, "C–O": 1.22, "C–N": 1.32, "C–C": 1.37, "C–Cl": 1.72}, "neighbours": {"C1": "2 O at 1.22 and 1.32 Å (125° apart) and 1 C at 1.50 Å", "C2": "1 H at 1.09 Å, 1 N at 1.32 Å and 1 C at 1.41 Å (N–C–C 123°)", "C3 and C8": "2 C at 1.37 to 1.41 Å (120 to 122° apart) and 1 Cl at 1.72 to 1.73 Å", "C4 and C7": "3 C at 1.38 to 1.50 Å", "C5": "1 N at 1.36 Å and 2 C at 1.42 Å", "C6, C9 and C10": "1 H at 1.08 Å and 2 C at 1.37 to 1.41 Å (C–C–C 119 to 120°)", "H1": "1 O at 1.04 Å, facing 1 N at 1.59 Å (O–H···N 179°)", "H2, H3, H4 and H5": "1 C at 1.08 to 1.09 Å", "O1": "1 H at 1.04 Å and 1 C at 1.32 Å", "O2": "1 C at 1.22 Å", "N": "2 C at 1.32 and 1.36 Å (120° apart)", "Cl1 and Cl2": "1 C at 1.72 to 1.73 Å"}, "lowest_mixture_of_other_formulas": [{"formula": "C", "share_of_atoms": 0.45}, {"formula": "NH4(HCl)3Cl", "space_group": "R3c", "share_of_atoms": 0.2, "formation_energy_eV_per_atom": -0.674, "structure_is_by_analogy": true}, {"formula": "NH4Cl", "space_group": "P-43m", "share_of_atoms": 0.2, "formation_energy_eV_per_atom": -0.706, "structure_is_from": "the Materials Project"}, {"formula": "CO2", "space_group": "Pa-3", "share_of_atoms": 0.15, "formation_energy_eV_per_atom": -1.384, "structure_is_from": "the Materials Project"}], "energy_above_that_mixture_meV_per_atom": 262}, "measured": ["Measured at 173 K: a = 7.500 Å, b = 8.402 Å, c = 8.732 Å, α = 102.53°, β = 93.44° and γ = 116.48° (Guo, Acta Crystallographica E, 2008; COD 2219478). The relaxed volume is 6.8% smaller. In the measured cell, the relaxed fractional coordinates put every atom but H within 0.23 Å of its measured place, and every H within 0.30 Å. A measured place of H is often rough, above all where it was found with X-rays, which hardly see H and put it too near the atom that it is bonded to.", "Measured: volume 11.82 Å³/atom (173 K, diffraction)."], "structure": {"cell": {"a": 7.344, "b": 8.371, "c": 8.632, "alpha": 103.41, "beta": 94.63, "gamma": 118.73}, "sites": [["C", "2i", 0.1308, 0.0838, 0.33], ["C", "2i", 0.1587, 0.4525, 0.7595], ["C", "2i", 0.2205, 0.645, 0.7823], ["C", "2i", 0.211, 0.291, 0.3495], ["C", "2i", 0.2153, 0.4123, 0.4972], ["C", "2i", 0.2821, 0.723, 0.6592], ["C", "2i", 0.2813, 0.6065, 0.5121], ["C", "2i", 0.2806, 0.3691, 0.2266], ["C", "2i", 0.346, 0.6774, 0.3807], ["C", "2i", 0.3485, 0.5614, 0.2411], ["H", "2i", 0.1046, 0.1407, 0.6453], ["H", "2i", 0.109, 0.389, 0.8561], ["H", "2i", 0.3309, 0.8708, 0.6736], ["H", "2i", 0.3911, 0.8238, 0.391], ["H", "2i", 0.3992, 0.6145, 0.14], ["O", "2i", 0.0702, 1.0105, 0.6607], ["O", "2i", 0.2419, 0.0136, 0.3093], ["N", "2i", 0.1581, 0.3415, 0.6235], ["Cl", "2i", 0.2229, 0.7794, 0.9677], ["Cl", "2i", 0.2736, 0.2275, 0.0425]], "relaxed_in": "r²SCAN+rVV10", "before_relaxation": {"source": "a measured one from the Crystallography Open Database", "space_group": "P-1", "cell": {"a": 7.5, "b": 8.402, "c": 8.732, "alpha": 102.53, "beta": 93.44, "gamma": 116.48}, "sites": [["C", "2i", 0.1355, 0.0895, 0.339], ["C", "2i", 0.1524, 0.4529, 0.7535], ["C", "2i", 0.2068, 0.6384, 0.7724], ["C", "2i", 0.2082, 0.2922, 0.3545], ["C", "2i", 0.209, 0.4118, 0.4964], ["C", "2i", 0.2657, 0.7124, 0.6485], ["C", "2i", 0.2696, 0.5998, 0.5057], ["C", "2i", 0.2728, 0.3658, 0.2301], ["C", "2i", 0.3314, 0.6658, 0.3731], ["C", "2i", 0.3345, 0.5525, 0.2395], ["H", "2i", 0.097, 0.106, 0.652], ["H", "2i", 0.1139, 0.4043, 0.8417], ["H", "2i", 0.3037, 0.8387, 0.6587], ["H", "2i", 0.3714, 0.7914, 0.378], ["H", "2i", 0.3785, 0.5989, 0.1511], ["O", "2i", 0.0586, 0.9997, 0.6659], ["O", "2i", 0.249, 0.0234, 0.3366], ["N", "2i", 0.1504, 0.3409, 0.6226], ["Cl", "2i", 0.2046, 0.7711, 0.9533], ["Cl", "2i", 0.2692, 0.2238, 0.0505]]}}, "notes_on_the_results": {"notes": ["DFT reaches this structure both by itself and after a learned potential has taken the relaxation's first steps. No distortion of lower symmetry was looked for, except any that an order of spins or orbitals brings, so the crystal may be unstable against one.", "Its volume ends 7% smaller than in the measured structure from which it began. The calculation leaves out thermal and zero-point expansion.", "The strongest bonds, judged by their lengths, form separate C₁₀H₅O₂NCl₂ groups, and the shortest contact between those is H–N at 1.59 Å. Between atoms other than H it is O–N at 2.63 Å.", "No moments survive from a start with parallel spins.", "The band gap is direct, at the zone-boundary point k = (0, 0.5, 0). Here k is in the reciprocal axes of the conventional cell."]}, "run_times": {"relaxation_and_ground_state": ["The learned potential PET-MAD, first guess at the structure, which DFT may not use (40 atoms): 28 s on 4 vCPUs (AMD EPYC).", "r²SCAN+rVV10 single point, 2 runs (40 atoms, 3×3×3 k-mesh, spin-polarised): 14 s each on 16 vCPUs.", "r²SCAN+rVV10 relaxation, 5 runs (40 atoms): from 9 s (3×3×3 k-mesh, 2 steps) to 27 s (3×3×3 k-mesh, 13 steps) on 16 vCPUs, summing to 84 s.", "r²SCAN+rVV10 single point with band energies, 3 runs (40 atoms, 3×3×3 k-mesh): from 10 s (bands at 24 k-points) to 17 s (bands at 117 k-points) on 16 vCPUs (AMD EPYC), summing to 38 s.", "Together these used 42 vCPU-minutes."]}}